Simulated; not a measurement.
{"formula": "Ta2Mn4Al3C3", "space_group": "C2/c", "property": "magnetic ground state among collinear orders", "method": {"name": "r²SCAN", "program": "dft", "known_error": "On metals of V to Ni other than oxides and halides in our tests, it told rightly whether a magnet has a net moment or is an antiferromagnet in 82 of 96, made strong magnets' net moments 14% too large on average, and gave moments to 13 of 22 that have no magnetic order. Its competing phases and elements may have used any of our builds. Put on one zero, their energies agreed within 0.13 meV per atom in nine of ten, but about one magnetic run in fifty ended in another state."}, "notes": ["The moments are spins alone, and a site's is that within a sphere whose radius is about 0.4 of its atom's shortest bond.", "A label such as Mn1 counts that element's sites, in the structure's order.", "The values with spin–orbit coupling rest on a further run, with no atom moved and the spins started along c. All the others leave it out.", "Plain r²SCAN's moments in the antiferromagnetic metals that we tested were about right where the measured ones are large, but 1 to 2 μB too high where those are about 2 μB or less. Plain r²SCAN also gives moments, small or large, to many metals that have no magnetic order."], "caution": "Some of these results are doubtful; see the notes after them.", "values": {"magnetic_order": "antiferromagnetic", "kind_of_order_is_decided_in_this_method": true, "net_moment_μB_per_formula_unit": 0.0, "site_moments_μB": {"Mn1": [2.15, -2.15], "Mn2": [2.15, -2.15], "C2": [0.07, -0.07]}, "with_spin_orbit": {"sizes_of_spin_moments_μB": {"Mn": 2.15}}, "without_it_on_the_same_k_points": {"sizes_of_spin_moments_μB": {"Mn": 2.15}}, "list_of_orders": [{"order": "spins opposed in all of the Mn1–Mn2 pairs at 2.68 Å, none of the Mn2–Mn2 pairs at 2.69 Å, none of the Mn1–Mn1 pairs at 2.69 Å and all of the Mn1–Mn2 pairs at 4.23 Å", "energy_meV_per_magnetic_atom": -35}, {"order": "the ground state's order (spins opposed in all of the Mn1–Mn2 pairs at 2.68 Å, none of the Mn2–Mn2 pairs at 2.69 Å, all of the Mn1–Mn1 pairs at 2.69 Å and all of the Mn1–Mn2 pairs at 4.23 Å)", "energy_meV_per_magnetic_atom": -32}, {"order": "spins opposed in none of the Mn1–Mn2 pairs at 2.68 Å, all of the Mn2–Mn2 pairs at 2.69 Å, all of the Mn1–Mn1 pairs at 2.69 Å and all of the Mn1–Mn2 pairs at 4.23 Å", "energy_meV_per_magnetic_atom": -30}, {"order": "parallel spins", "energy_meV_per_magnetic_atom": 0}]}, "structure": {"cell": {"a": 8.905, "b": 5.135, "c": 12.844, "beta": 103.23}, "sites": [["Ta", "8f", 0.0475, 0.0878, 0.8914], ["Mn", "8f", 0.1104, 0.4134, 0.0798], ["Mn", "8f", 0.2229, 0.4115, 0.42], ["Al", "4e", 0, 0.4434, 0.25], ["Al", "8f", 0.2352, 0.1482, 0.2493], ["C", "4c", 0.25, 0.25, 0], ["C", "8f", 0.0822, 0.2466, 0.5003]], "relaxed_in": "r²SCAN", "starting_structure": "a calculated one from the Open Quantum Materials Database"}, "ground_state": {"method": "r²SCAN", "program": "dft", "energy_above_hull_meV_per_atom": 84}, "notes_on_the_results": {"notes": ["By their coarse meshes of k-points, the list's energies can be several meV off.", "Spins are parallel out to 2.60 Å, and opposed in all of the Mn1–Mn2 pairs at 2.64 Å and in all of the Mn1–Mn1 pairs at 2.65 Å. The spins form alternating (100) layers, 1.2 to 1.9 Å apart.", "This is the lowest state found from 58 collinear starts. The list's distances and energies, per Mn, are from rougher runs with fewer k-points, on the structure relaxed from parallel spins. With the two compared states relaxed and with the full k-points, this state lies 47 meV per Mn below parallel spins. The order that is lowest in the list ends 5.5 meV per Mn above this one. The list leaves out further states, from −10.1 up."]}}